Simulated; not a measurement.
{"formula": "LiPd6Si4", "space_group": "P-6m2", "property": "orbital make-up of the electronic states", "method": {"name": "r²SCAN, with Löwdin's projections of the states", "program": "our DFT code", "known_error": "In our tests on 61 crystals, our DFT code and VASP agreed within 0.05 eV on a centre and 1 point on a share nine times in ten, but another choice of orbitals often changes a share by 10 to 60% of itself, and typically moves a centre by 0.1 eV, or by 0.3 for an early metal's d and 0.7 for a metal's p."}, "notes": ["Our DFT code projects the states on free atoms' orbitals, made orthogonal by Löwdin's method, and our own script averages over energy, so counts and shares are approximate.", "A shell's centre is the mean energy of the middle 80% of its filled states, over all its element's atoms, and its marks are the means around their 10% and 90% points. Its count includes its share of the bonds, so a formally empty shell has one too.", "Energies are from the Fermi level, and states are counted down to −12 eV, or −17 for Si 3p. A shell may have gaps between its marks, so its centre is a mean and needn't be a level. Weight in a distant band can pull a mark far out, and the centre too.", "Densities of states are of both spins, and are converged to about 5%, except beside narrow peaks and in dips. Those at the Fermi level are averaged over about 0.1 eV, so beside a steep edge they take in its tail.", "The rest of the states lies in shells that aren't named, such as most elements' outer s, or in no orbital, as between the atoms. Most metals' empty p shells aren't projected on, so their neighbours' counts and shares take in part of that weight."], "values": {"filled_shells": {"Pd 4d": {"electrons_per_atom": 9.3, "centre_eV": -4.23, "lower_mark_eV": -6.3, "upper_mark_eV": -2.4}, "Si 3p": {"electrons_per_atom": 2.8, "centre_eV": -4.29, "lower_mark_eV": -6.9, "upper_mark_eV": -0.8}}, "states_at_the_fermi_level_per_eV_per_atom": 0.22, "mean_states_per_eV_per_atom_in_ranges_from_the_fermi_level": {"−1.5 to 0 eV": 0.27, "−0.3 to 0 eV": 0.27, "0 to 0.3 eV": 0.25, "0 to 1.5 eV": 0.33}, "shares_at_the_fermi_level_percent": {"Si 3p": 49, "Pd 4d": 32, "the rest": 19}, "states_at_the_fermi_level_per_eV_per_atom_of_its_element": {"Pd 4d": 0.13, "Si 3p": 0.3}}, "structure": {"cell": {"a": 7.227, "c": 3.597}, "sites": [["Li", "1a", 0, 0, 0], ["Pd", "3j", 0.5355, 0.4645, 0], ["Pd", "3k", 0.1966, 0.8034, 0.5], ["Si", "1c", "1/3", "2/3", 0], ["Si", "3k", 0.8159, 0.1841, 0.5]], "relaxed_in": "r²SCAN", "starting_structure": "a calculated one from the Alexandria database"}, "ground_state": {"method": "r²SCAN", "program": "our DFT code", "energy_above_hull_meV_per_atom": 0, "magnetic_order": "none"}, "notes_on_the_results": {"notes": ["Within 1.5 eV of the Fermi level the density of states, per eV and atom and averaged over about 0.1 eV, is highest (0.46) at +0.85 eV. Within 1.5 eV of the Fermi level it is lowest (0.21) at −1.10 eV."]}, "run_times": {"this_property": ["Our DFT code, r²SCAN single point with density of states (11 atoms, 360 k-points, 2,178-point k-mesh for the density of states): 31 s on 16 vCPUs (Intel Xeon)."]}}